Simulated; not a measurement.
{"formula": "BaCu3Si2", "space_group": "C2/m", "property": "relaxed structure and formation energy", "method": {"name": "r²SCAN", "program": "dft", "known_error": "On alloys and other crystals with few anions or none in our tests, it missed measured formation enthalpies by 0.05 eV per atom and volumes by 1.5% on average. Its competing phases and elements may have used any of our builds. Put on one zero, their energies agreed within 0.13 meV per atom in nine of ten, but about one magnetic run in fifty ended in another state."}, "notes": ["A learned potential took the relaxation's first steps, and DFT finished it. No distortion of lower symmetry was looked for, except any that an order of spins or orbitals brings, so the crystal may be unstable against one.", "The hull is built from a list of measured and predicted phases of these elements, in the same method. Most of those were relaxed by a learned potential and then loosely by DFT, which in a few left the potential's cell as it was.", "In our tests the cohesive energies of 22 transition metals missed by 0.4 eV per atom on average, and a compound carries its elements' errors in proportion.", "The states at the Fermi level are averaged over about 0.1 eV.", "A label such as Cu1 counts that element's sites, in the structure's order.", "The formation energy is relative to bcc Ba, fcc Cu and diamond Si."], "values": {"formation_energy_eV_per_atom": -0.235, "energy_above_hull_meV_per_atom": 66, "cohesive_energy_eV_per_atom": 4.08, "band_gap_eV": 0.0, "states_at_fermi_level_per_eV_per_atom": 0.33, "unenhanced_sommerfeld_coefficient_mJ_per_K2_per_mol_of_atoms": 0.79, "density_g_per_cm3": 5.62, "volume_Å3_per_atom": 18.92, "magnetic_order": "none", "dimensions_of_bonding": 3, "is_polar": false, "nearest_neighbours_Å": {"Cu–Si": 2.29, "Ba–Si": 3.29}, "neighbours": {"Ba": "6 Si (2 at 3.29, 2 at 3.46 and 2 at 3.54 Å), 9 Cu at 3.38 to 3.72 Å and 3 Ba (1 at 3.92 and 2 at 4.01 Å)", "Cu1": "3 Si (2 at 2.29 and 1 at 2.30 Å), 4 Cu (2 at 2.72 and 2 at 2.74 Å) and 3 Ba (1 at 3.38, 1 at 3.44 and 1 at 3.59 Å)", "Cu2": "4 Si (1 at 2.29, 2 at 2.48 and 1 at 2.96 Å), 5 Cu (1 at 2.39, 2 at 2.68 and 2 at 2.74 Å) and 3 Ba (2 at 3.60 and 1 at 3.66 Å) [1 more Cu at 3.65 Å]", "Cu3": "4 Si (1 at 2.30, 1 at 2.49 and 2 at 2.51 Å), 5 Cu (1 at 2.39, 2 at 2.72 and 2 at 2.82 Å) and 2 Ba at 3.43 Å", "Si1": "7 Cu at 2.29 to 2.51 Å and 2 Ba at 3.29 Å", "Si2": "4 Cu (2 at 2.29, 1 at 2.49 and 1 at 2.96 Å), 1 Si at 2.45 Å and 4 Ba (2 at 3.46 and 2 at 3.54 Å)"}, "lowest_mixture_of_other_formulas": [{"formula": "BaCu9Si4", "space_group": "I4/mcm", "share_of_atoms": 0.467, "formation_energy_eV_per_atom": -0.218, "structure_is_from": "the Materials Project"}, {"formula": "Ba2CuSi3", "space_group": "Fddd", "share_of_atoms": 0.4, "formation_energy_eV_per_atom": -0.499, "structure_is_by_analogy": true}, {"formula": "Cu", "share_of_atoms": 0.133}], "energy_above_that_mixture_meV_per_atom": 66}, "structure": {"cell": {"a": 16.91, "b": 4.009, "c": 6.75, "beta": 96.98}, "sites": [["Ba", "4i", 0.0898, 0, 0.2135], ["Cu", "4i", 0.1176, 0, 0.7172], ["Cu", "4i", 0.2942, 0, 0.0868], ["Cu", "4i", 0.3015, 0, 0.4428], ["Si", "4i", 0.2546, 0, 0.7493], ["Si", "4i", 0.4424, 0, 0.371]], "relaxed_in": "r²SCAN", "before_relaxation": {"source": "a calculated one from the Alexandria database", "space_group": "C2/m", "cell": {"a": 16.947, "b": 4.062, "c": 6.817, "beta": 96.58}, "sites": [["Ba", "4i", 0.0912, 0, 0.2191], ["Cu", "4i", 0.1149, 0, 0.7212], ["Cu", "4i", 0.2948, 0, 0.0848], ["Cu", "4i", 0.3008, 0, 0.4421], ["Si", "4i", 0.253, 0, 0.7491], ["Si", "4i", 0.4435, 0, 0.3711]]}}, "notes_on_the_results": {"notes": ["Another structure of this formula, one from Alexandria in space group C2/m too, is level with the crystal, and its volume is about 6% smaller.", "No lower state came from starting with parallel spins."]}, "run_times": {"relaxation_and_ground_state": ["The learned potential PET-MAD, first guess at the structure, which DFT may not use (12 atoms): 14 s on 4 vCPUs (Intel Xeon).", "r²SCAN single point, 2 runs (12 atoms): 20 s (162 k-points, light settings) and 23 s (48 k-points, spin-polarised) on 4 vCPUs (Intel Xeon).", "r²SCAN single point, 3 runs (12 atoms): from 9 s (162 k-points, spin-polarised, light settings) to 17 s (450 k-points) on 16 vCPUs (Intel Xeon), summing to 36 s.", "r²SCAN relaxation (12 atoms, 200 k-points, 5 steps): 23 s on 16 vCPUs (Intel Xeon).", "r²SCAN single point with band energies (12 atoms, 200 k-points, bands at 282 k-points): 33 s on 16 vCPUs (Intel Xeon).", "Together these used 28 vCPU-minutes."]}}